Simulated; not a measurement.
{"formula": "Cd4SeS3", "space_group": "R3m", "property": "a calculation that gave no result", "of": {"calculation": "a switching path"}, "method": {"name": "a switching path, for the crystal as relaxed in r²SCAN+rVV10", "program": "The DFT code for the ground state"}, "notes": ["The remaining notes are on the crystal's structure and ground state.", "The gap in r²SCAN+rVV10 is typically 20 to 30% too narrow, by our tests."], "caution": "The crystal's structure or ground state is in some doubt; see the notes after the results.", "structure": {"cell": {"a": 4.179, "c": 40.993}, "sites": [["Cd", "3a", 0, 0, 0], ["Cd", "3a", 0, 0, 0.2447], ["Cd", "3a", 0, 0, 0.4964], ["Cd", "3a", 0, 0, 0.7481], ["Se", "3a", 0, 0, 0.3091], ["S", "3a", 0, 0, 0.0617], ["S", "3a", 0, 0, 0.5582], ["S", "3a", 0, 0, 0.8099]], "relaxed_in": "r²SCAN+rVV10", "starting_structure": "a calculated one from the Alexandria database"}, "ground_state": {"method": "r²SCAN+rVV10", "program": "dft", "energy_above_hull_meV_per_atom": 7, "magnetic_order": "none"}, "notes_on_the_results": {"notes": ["The polarisation would be the change from a reference, a non-polar structure halfway to the reversed crystal, and each one that DFT was given couldn't be relaxed, or changed too far as it relaxed. The search found only far references, which take a large shear, or a shift of over 1.2 Å for some atom or 0.56 Å as a root mean square. A real crystal may well not switch by so long a route. Of four far references that were found, DFT was given only the two that a learned potential, PET-OMat, chose after relaxing each itself. No value here is the potential's.", "The remaining notes are on the crystal's structure and ground state.", "Another structure of this formula, one from Alexandria in space group Pmn2_1, lies 5 meV per atom below the crystal."]}, "run_times": {"this_calculation": ["The learned potential PET-OMat, screening of polarisation-switching paths (8 atoms, 4 paths): 28 s on 4 vCPUs (AMD EPYC).", "r²SCAN+rVV10 relaxation, unconverged (8 atoms, 60 k-points, 30 steps): 38 s on 16 vCPUs (AMD EPYC).", "r²SCAN+rVV10 relaxation, 6 runs (8 atoms): from 11 s (128 k-points, 2 steps) to 35 s (528 k-points, 6 steps) on 16 vCPUs (AMD EPYC), summing to 2.1 min.", "r²SCAN+rVV10 single point (8 atoms, 528 k-points): 12 s on 16 vCPUs (AMD EPYC).", "Together these used 49 vCPU-minutes."]}}